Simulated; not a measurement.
{"step": "SiH2(CH3)2* → SiH(CH3)2* + H*", "face": "Ru(0001)", "about": "Part of a network of reactions for the thermal atomic layer deposition of Ru on itself. The slab was cut from the crystal at rev-vdW-DF2's lattice (a = 2.711, c = 4.276 Å), and is 6.4 Å thick, with its lowest 50% of atoms held. In rev-vdW-DF2's tests of this slab with Cl, CO and an adatom, a finer k-mesh than the energies' moved an energy of adsorption by up to 0.01 eV (0.5%), a wider cell (where the site was the same) by 0.01 eV (0.6%), and more held layers by 0.07 eV (3.3%), where the percentages are of those energies' mean size.", "method": "Plane-wave PAW DFT in our DFT code. rev-vdW-DF2 made the structures and vibrations, from starts that learned potentials proposed, and r²SCAN+rVV10, optB88-vdW and RPBE are single points on those structures. optB88-vdW is close kin to rev-vdW-DF2, so their agreement shows little, and RPBE has no dispersion, so it binds large fragments too weakly. A star marks what is adsorbed. Each fragment is alone in its cell on a clean face, where a film that grows is crowded and rough. Energies are electronic, with no zero-point energy unless they say so. The slab is Ru64, with its lowest 32 atoms held, in a cell of 1.02 nm² by 22.5 Å, with a dipole correction. Its k-mesh is 2×2 shifted for structures and 3×3 shifted for energies, which are extrapolated from a Gaussian smearing of 0.2 eV. Each energy had a search for lower electronic states. rev-vdW-DF2's also tested for a magnet, and the other methods have spin only where it found one. Wavenumbers are with the slab held still, so by the reduced mass the stretch of a bond to one of its atoms is too low, by up to about half where that atom is much the lighter. Reactants and products are each at their lowest found, and apart, from runs that aren't among those timed here. For a metal complex that any cycle doses, a whole silane, H2, O2, O3 and N2O, that is only among the forms in which it lands from the gas. Free molecules and solids were relaxed in rev-vdW-DF2 too, in cells and meshes of their own, and each method has one cutoff for them and the slab. Atoms count as bonded within 1.22 times the sum of their covalent radii plus 0.1 Å, and hollows of different stacking aren't told apart.", "search": "The learned potential PET-MAD began 18 scans and 40 guesses with the bonds half made, and refined the lowest, which it also tried at 24 other places. Another learned potential climbed from 32 copies of the lowest tops. DFT tried 1 of the lowest paths, and a lower one may exist. Moves between sites and conformers are taken to be faster than the step. One calculator jumped between all these structures, which is the likely cause of any warning on its trajectory's energy.", "known_errors": ["Against 15 barriers of small molecules on Ru, Rh, Ir and NiAl, derived from measurements (three are those of functionals that match molecular beams, one of them RPBE), the mean absolute error was 0.41 eV (46% of the mean size) in rev-vdW-DF2, 0.50 (55%) in r²SCAN+rVV10, 0.35 (39%) in optB88-vdW and 0.16 (18%) in RPBE. On average rev-vdW-DF2 put the 7 from the gas 0.56 eV (77%) too low, the 5 splittings on the surface 0.29 eV (31%) too low and the 3 recombinations 0.28 eV (22%) too high. In rev-vdW-DF2, 29 differences between them of over 0.2 eV (0.87 on average) were 58% off, and 86% had the right sign. So rev-vdW-DF2 missed our pass mark (0.2 eV and 25%, with differences under 50% off and 85% right in sign). RPBE met it. Trends between faces are barely tested. No measured case had a halogen, a precursor or a large ligand, or was on Mo or a silicide.", "A random 162 steps were searched again on PET-MAD alone, about three times as hard and from another seed. In rev-vdW-DF2 its top was over 0.1 eV lower (about 14% of a typical barrier) in 24, and that much higher in 11. Only 10 of the lower ones were converged saddles that lead to the products, and those were at most 0.5 eV lower.", "As a test of the program alone, VASP made r²SCAN+rVV10 single points on the same structures for 1099 steps of smaller fragments without spin. Its barriers differed from our DFT code's by a mean 0.004 eV (0.6% of their mean size), and by at most 0.03."], "outcome": "In DFT a rough band between a minimum of the reactants and one of the products showed no saddle above both, so the top is the highest minimum on it.", "top_above_the_free_molecule_eV": {"rev-vdW-DF2": -2.52, "r²SCAN+rVV10": -2.97, "optB88-vdW": -2.32, "RPBE": -1.4, "range": "1.57 eV, 68% of their mean size (0.65 eV without RPBE)", "signs": "agree"}, "rates": {"about": "By transition-state theory, at kT/h over the highest in free energy of the top and the two sides, with no tunnelling, diffusion or count of equivalent paths. Where two fragments meet, a constant is per site, and is to be multiplied by both coverages. The adsorbate's atoms vibrate harmonically on a rigid slab, with imaginary modes and those under 50 cm⁻¹ raised to that, which understates the entropy of what is loosely bound.", "°C": [200, 300, 400], "backward": {"rev-vdW-DF2_zero_point_change_to_the_top_eV": -0.03, "rev-vdW-DF2_prefactor_over_the_top_at_300_°C_per_s": "6.1e+13", "log10_rate_constant_per_s": {"rev-vdW-DF2": [12.2, 12.6, 12.9], "r²SCAN+rVV10": [12.4, 12.8, 13.0], "optB88-vdW": [12.4, 12.7, 13.0], "RPBE": [12.4, 12.7, 13.0], "range": [0.2, 0.2, 0.1], "range_without_RPBE": [0.2, 0.2, 0.1]}}}, "in_rev-vdW-DF2": {"apart": {"SiH(CH3)2*": "Si to 3 Ru; H to 1 Ru", "H*": "H to 3 Ru"}, "along_the_path": {"before": {"eV_against_the_top_on_the_structures_mesh": 0.0, "parting_Si5–H7_Å": 1.96, "bonded": "Si to 3 Ru; H to 1 Ru (×2)"}, "top": {"eV_against_the_top_on_the_structures_mesh": 0.0, "parting_Si5–H7_Å": 1.96, "bonded": "Si to 3 Ru; H to 1 Ru (×2)"}, "after": {"eV_against_the_top_on_the_structures_mesh": -0.17, "parting_Si5–H7_Å": 3.02, "bonded": "Si to 3 Ru; H to 1 Ru; H to 3 Ru"}}, "at_the_top": {"bonds_to_the_slab_Å": {"Si5–Ru(s)": [2.39, 2.39, 2.81], "H6–Ru(s)": [1.67], "H7–Ru(s)": [1.67]}, "own_bonds_Å": {"C1–Si5": 1.88, "Si5–C8": 1.91}, "bader_charge_e": 0.17, "bader_charges_e": {"C1": -0.7, "Si5": 1.96, "C8": -0.73}, "work_function_eV": {"clean": 5.3, "with_it": 4.58}, "d_band_centre_of_the_bonded_atoms_when_clean_eV": -1.46, "largest_move_of_a_slab_atom_Å": 0.1, "wavenumbers_cm-1": "34i 65 128 146 176 216 238 264 283 319 349 354 441 623 666 697 717 750 820 1227 1281 1291 1389 1399 1404 1786 1790 2563 2931 2941 3010 3012 3015", "structure_Å": "C1 0.00 0.00 3.49; H2 -0.28 -0.87 4.11; H3 0.61 0.68 4.10; H4 -0.92 0.53 3.19; Si5 0.97 -0.56 1.97; H6 1.73 1.23 1.66; H7 -0.20 -2.11 1.67; C8 2.51 -1.45 2.67; H9 3.07 -0.73 3.28; H10 3.30 -1.91 2.01; H11 2.17 -2.30 3.28; Ru(s) 1.38 0.84 0.08; Ru(s) 2.75 -1.59 0.06; Ru(s) -0.04 -1.62 0.08"}}, "notes": ["SiH2(CH3)2* has no energy, as it relaxed to SiH(CH3)2* + H*."], "doubts": ["Some of these results are doubtful; see the notes after them."], "notes_on_the_results": {"doubts": ["On PET-MAD the molecule broke as it landed in 65 of 112 tries, so it probably also has a faster way to split than this one."]}, "run_times": ["a search for a fragment's poses with the learned potential PET-MAD (75 atoms): 892 s on 16 vCPUs (AMD EPYC).", "a search for a step's saddles with the learned potential PET-MAD (75 atoms): 480 s on 16 vCPUs (Intel Xeon).", "rev-vdW-DF2 search for a saddle and its ends in our DFT code, with the learned potential PET-MAD choosing the steps, 2 runs (75 atoms): 1,192 to 1,259 s each on 16 vCPUs (AMD EPYC, Intel Xeon).", "rev-vdW-DF2 relaxation of a slab in our DFT code (64 atoms): 29 s on 16 vCPUs (AMD EPYC).", "rev-vdW-DF2 single point on a slab in our DFT code, with a search for lower electronic states, 3 runs (64 to 75 atoms): 16 to 749 s each on 16 vCPUs (AMD EPYC, Intel Xeon).", "r²SCAN+rVV10 single point on a slab in our DFT code, with a search for lower electronic states, 2 runs (64 to 75 atoms): 130 to 176 s each on 16 vCPUs (AMD EPYC).", "optB88-vdW single point on a slab in our DFT code, with a search for lower electronic states, 2 runs (64 to 75 atoms): 32 to 106 s each on 16 vCPUs (AMD EPYC, Intel Xeon).", "RPBE single point on a slab in our DFT code, with a search for lower electronic states, 2 runs (64 to 75 atoms): 24 to 45 s each on 16 vCPUs (AMD EPYC).", "searches for saddles and their ends with a learned potential, and not DFT (75 atoms): 20 s on one shared H100.", "rev-vdW-DF2 force constants of an adsorbate by finite differences in our DFT code, 2 runs (75 atoms): 421 to 543 s each on 16 vCPUs (AMD EPYC)."]}